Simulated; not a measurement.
{"material": "amorphous Al₀.₆Ca₀.₄O₁.₃ on GaN", "family": "amorphous insulators on GaN and silicon carbide", "design": {"channel": "GaN", "host": "Al", "guest": "Ca", "share": 0.4, "nitrogen": 0}, "what": "one periodic stack of amorphous Al₀.₆Ca₀.₄O₁.₃ and GaN(0001), with two interfaces", "formula": "Al32Ca21Ga120H18N120O78", "method": "Quenched from the melt with the learned potential PET-MAD, and partly relaxed in r²SCAN with the channel's inner planes held. The barriers use this stack's line-up, HSE06 edges for the channel, and dielectric-dependent PBE0 edges for the vibrating glass. The channel is two mirrored halves, whose backs are capped with hydrogen and face each other across a gap.", "check_against_measurements": {"summary": "Barriers for holes were compared with 18 photoemission values from three groups, mostly of simple oxides on GaN. A change of insulator within one group's values was 0.63 eV off, against 1.03 eV for predicting no change, but among the metal oxides alone it was hardly better than predicting no change. Barriers for electrons failed the same check (1.6 eV off, no better than no change), and oxynitrides, the interface's own dipole and the other properties are unchecked.", "properties": {"barrier for holes": {"bar": "missed, with an error in a change of 0.63 eV, where 0.5 was allowed and predicting no change gives 1.03", "least_change_taken_as_resolved": "0.65 eV"}}, "failed": {"barrier for electrons": "an error in a change of 1.63 eV, against a bar of 0.50 and 1.60 for predicting no change"}}, "known_limit": "Against 12 measured cases on GaN and SiC, ten of this method's conduction edges were within about 0.8 eV, as often high as low. MgO's was about 3 eV too low, and that of an oxide of Al and Ti 1.5 eV too high. So a change in the barrier for electrons between insulators was no better than predicting none.", "caveats": ["By our own rule, a cell is partly crystallised if its cations' strongest Bragg peak is over half a perfect crystal's. Glassy ones have 0.15 to 0.4 of it, and some lie between.", "The hybrid's gaps of these glasses can miss those of real films by about 2 eV either way. Silica's is 9.9 eV against a measured 8.9 (Afanas'ev and Stesmans, 2000), and MgO's barriers on GaN are 2.3 eV for holes and 0.1 for electrons, against a measured 1.2 and 2.8 (Supardan and colleagues, 2019)."], "against_photoemission": "This very pair wasn't compared. In the check's Al₂O₃ on GaN, the insulator's conduction edge over the channel's valence edge is 0.13 eV above the median of 3 series of measurements (whose values span 0.8 eV), and the barrier for holes is within 0.1 eV of the median of 2 series of measurements (whose values span 0.8 eV). In the check's Al₀.₆₄Ti₀.₃₆O₁.₆₈ on GaN, the insulator's conduction edge over the channel's valence edge is 1.55 eV above one group's measured value, and the barrier for holes is 0.66 eV above one group's measured value. This design may miss by another amount.", "quench_ps": 13.8, "partly_crystallised": false, "strongest_bragg_peak_of_the_cations": 0.184, "barriers_ev": {"electrons": 1.975, "holes": 1.387}, "r2scan_gap_at_one_k_point_ev": 1.665, "largest_force_left_ev_angstrom": 0.072, "structure_from_learned_potential": {"lattice_angstrom": [[9.567, 5.524, 0.0], [-9.567, 5.524, 0.0], [0.0, 0.0, 48.614]], "sites_fractional": [["Ga", 0.0074, 0.5023, 0.5798], ["Ga", 0.1683, 0.8325, 0.576], ["Ga", 0.9971, 0.9946, 0.5795], ["Ga", 0.1714, 0.3419, 0.5802], ["Ga", 0.3395, 0.6735, 0.576], ["Ga", 0.3413, 0.1681, 0.58], ["Ga", 0.5062, 0.5069, 0.577], ["Ga", 0.6704, 0.8358, 0.5768], ["Ga", 0.5065, 0.0073, 0.5757], ["Ga", 0.6752, 0.3347, 0.576], ["Ga", 0.8364, 0.663, 0.5782], ["Ga", 0.841, 0.1693, 0.5737], ["N", 0.1693, 0.6672, 0.5634], ["N", 0.3369, 0.0026, 0.5644], ["N", 0.1699, 0.1686, 0.568], ["N", 0.3369, 0.503, 0.564], ["N", 0.5059, 0.8396, 0.5634], ["N", 0.5053, 0.3365, 0.5649], ["N", 0.6751, 0.6714, 0.5643], ["N", 0.837, 0.9981, 0.563], ["N", 0.6719, 0.1693, 0.5623], ["N", 0.8411, 0.5013, 0.5644], ["N", 0.0001, 0.8312, 0.5639], ["N", 0.0077, 0.338, 0.5639], ["Ga", 0.1663, 0.6661, 0.5238], ["Ga", 0.3335, 0.0006, 0.5239], ["Ga", 0.1669, 0.1671, 0.5256], ["Ga", 0.3331, 0.4997, 0.5241], ["Ga", 0.5007, 0.834, 0.5234], ["Ga", 0.5002, 0.3335, 0.5244], ["Ga", 0.6683, 0.6674, 0.5239], ["Ga", 0.834, 0.9988, 0.5234], ["Ga", 0.6671, 0.167, 0.5228], ["Ga", 0.8353, 0.5007, 0.5241], ["Ga", 0.9994, 0.833, 0.5241], ["Ga", 0.0023, 0.3354, 0.524], ["N", 0.0, 0.5, 0.5106], ["N", 0.1667, 0.8333, 0.5106], ["N", 0.0, 0.0, 0.5106], ["N", 0.1667, 0.3333, 0.5106], ["N", 0.3333, 0.6667, 0.5106], ["N", 0.3333, 0.1667, 0.5106], ["N", 0.5, 0.5, 0.5106], ["N", 0.6667, 0.8333, 0.5106], ["N", 0.5, 0.0, 0.5106], ["N", 0.6667, 0.3333, 0.5106], ["N", 0.8333, 0.6667, 0.5106], ["N", 0.8333, 0.1667, 0.5106], ["Ga", 0.0, 0.5, 0.4703], ["Ga", 0.1667, 0.8333, 0.4703], ["Ga", 0.0, 0.0, 0.4703], ["Ga", 0.1667, 0.3333, 0.4703], ["Ga", 0.3333, 0.6667, 0.4703], ["Ga", 0.3333, 0.1667, 0.4703], ["Ga", 0.5, 0.5, 0.4703], ["Ga", 0.6667, 0.8333, 0.4703], ["Ga", 0.5, 0.0, 0.4703], ["Ga", 0.6667, 0.3333, 0.4703], ["Ga", 0.8333, 0.6667, 0.4703], ["Ga", 0.8333, 0.1667, 0.4703], ["N", 0.1667, 0.6667, 0.4571], ["N", 0.3333, 1.0, 0.4571], ["N", 0.1667, 0.1667, 0.4571], ["N", 0.3333, 0.5, 0.4571], ["N", 0.5, 0.8333, 0.4571], ["N", 0.5, 0.3333, 0.4571], ["N", 0.6667, 0.6667, 0.4571], ["N", 0.8333, 1.0, 0.4571], ["N", 0.6667, 0.1667, 0.4571], ["N", 0.8333, 0.5, 0.4571], ["N", 0.0, 0.8333, 0.4571], ["N", 1.0, 0.3333, 0.4571], ["Ga", 0.1667, 0.6667, 0.4169], ["Ga", 0.3333, 1.0, 0.4169], ["Ga", 0.1667, 0.1667, 0.4169], ["Ga", 0.3333, 0.5, 0.4169], ["Ga", 0.5, 0.8333, 0.4169], ["Ga", 0.5, 0.3333, 0.4169], ["Ga", 0.6667, 0.6667, 0.4169], ["Ga", 0.8333, 1.0, 0.4169], ["Ga", 0.6667, 0.1667, 0.4169], ["Ga", 0.8333, 0.5, 0.4169], ["Ga", 0.0, 0.8333, 0.4169], ["Ga", 1.0, 0.3333, 0.4169], ["N", 0.0, 0.5, 0.4037], ["N", 0.1667, 0.8333, 0.4037], ["N", 0.0, 0.0, 0.4037], ["N", 0.1667, 0.3333, 0.4037], ["N", 0.3333, 0.6667, 0.4037], ["N", 0.3333, 0.1667, 0.4037], ["N", 0.5, 0.5, 0.4037], ["N", 0.6667, 0.8333, 0.4037], ["N", 0.5, 0.0, 0.4037], ["N", 0.6667, 0.3333, 0.4037], ["N", 0.8333, 0.6667, 0.4037], ["N", 0.8333, 0.1667, 0.4037], ["Ga", 0.0, 0.5, 0.3635], ["Ga", 0.1667, 0.8333, 0.3635], ["Ga", 0.0, 0.0, 0.3635], ["Ga", 0.1667, 0.3333, 0.3635], ["Ga", 0.3333, 0.6667, 0.3635], ["Ga", 0.3333, 0.1667, 0.3635], ["Ga", 0.5, 0.5, 0.3635], ["Ga", 0.6667, 0.8333, 0.3635], ["Ga", 0.5, 0.0, 0.3635], ["Ga", 0.6667, 0.3333, 0.3635], ["Ga", 0.8333, 0.6667, 0.3635], ["Ga", 0.8333, 0.1667, 0.3635], ["N", 0.1667, 0.6667, 0.3503], ["N", 0.3333, 1.0, 0.3503], ["N", 0.1667, 0.1667, 0.3503], ["N", 0.3333, 0.5, 0.3503], ["N", 0.5, 0.8333, 0.3503], ["N", 0.5, 0.3333, 0.3503], ["N", 0.6667, 0.6667, 0.3503], ["N", 0.8333, 1.0, 0.3503], ["N", 0.6667, 0.1667, 0.3503], ["N", 0.8333, 0.5, 0.3503], ["N", 0.0, 0.8333, 0.3503], ["N", 1.0, 0.3333, 0.3503], ["H", 0.3333, 1.0, 0.3293], ["H", 0.1667, 0.1667, 0.3293], ["H", 0.3333, 0.5, 0.3293], ["H", 0.5, 0.8333, 0.3293], ["H", 0.6667, 0.6667, 0.3293], ["H", 0.6667, 0.1667, 0.3293], ["H", 0.8333, 0.5, 0.3293], ["H", 0.0, 0.8333, 0.3293], ["H", 1.0, 0.3333, 0.3293], ["Ga", 0.9974, 0.4974, 0.008], ["Ga", 0.1729, 0.8398, 0.0026], ["Ga", 0.0036, 0.0023, 0.0002], ["Ga", 0.1678, 0.333, 0.9984], ["Ga", 0.3201, 0.658, 0.9987], ["Ga", 0.3357, 0.1663, 0.0002], ["Ga", 0.4954, 0.4958, 0.0012], ["Ga", 0.6594, 0.8242, 0.998], ["Ga", 0.5065, 0.0001, 0.9986], ["Ga", 0.6634, 0.3361, 0.0004], ["Ga", 0.8401, 0.6687, 0.9998], ["Ga", 0.8323, 0.1612, 0.9982], ["N", 0.1625, 0.667, 0.0146], ["N", 0.3431, 0.0033, 0.0141], ["N", 0.1684, 0.1695, 0.0135], ["N", 0.3275, 0.4986, 0.0134], ["N", 0.4929, 0.8234, 0.0118], ["N", 0.498, 0.3321, 0.0142], ["N", 0.669, 0.6644, 0.0121], ["N", 0.8289, 0.9933, 0.0116], ["N", 0.6721, 0.1713, 0.0124], ["N", 0.8315, 0.4992, 0.0145], ["N", 0.0021, 0.8362, 0.0137], ["N", 0.9979, 0.3291, 0.0126], ["Ga", 0.1685, 0.6685, 0.0548], ["Ga", 0.336, 0.0017, 0.0537], ["Ga", 0.1675, 0.1674, 0.0533], ["Ga", 0.3321, 0.4998, 0.0533], ["Ga", 0.4991, 0.832, 0.0525], ["Ga", 0.4993, 0.3328, 0.0538], ["Ga", 0.667, 0.6669, 0.0528], ["Ga", 0.8324, 0.9984, 0.0527], ["Ga", 0.6674, 0.1672, 0.0528], ["Ga", 0.8311, 0.4998, 0.0547], ["Ga", 1.0, 0.8339, 0.0536], ["Ga", 0.9998, 0.3301, 0.0539], ["N", 0.0, 0.5, 0.0666], ["N", 0.1667, 0.8333, 0.0666], ["N", 0.0, 0.0, 0.0666], ["N", 0.1667, 0.3333, 0.0666], ["N", 0.3333, 0.6667, 0.0666], ["N", 0.3333, 0.1667, 0.0666], ["N", 0.5, 0.5, 0.0666], ["N", 0.6667, 0.8333, 0.0666], ["N", 0.5, 0.0, 0.0666], ["N", 0.6667, 0.3333, 0.0666], ["N", 0.8333, 0.6667, 0.0666], ["N", 0.8333, 0.1667, 0.0666], ["Ga", 0.0, 0.5, 0.1068], ["Ga", 0.1667, 0.8333, 0.1068], ["Ga", 0.0, 0.0, 0.1068], ["Ga", 0.1667, 0.3333, 0.1068], ["Ga", 0.3333, 0.6667, 0.1068], ["Ga", 0.3333, 0.1667, 0.1068], ["Ga", 0.5, 0.5, 0.1068], ["Ga", 0.6667, 0.8333, 0.1068], ["Ga", 0.5, 0.0, 0.1068], ["Ga", 0.6667, 0.3333, 0.1068], ["Ga", 0.8333, 0.6667, 0.1068], ["Ga", 0.8333, 0.1667, 0.1068], ["N", 0.1667, 0.6667, 0.12], ["N", 0.3333, 1.0, 0.12], ["N", 0.1667, 0.1667, 0.12], ["N", 0.3333, 0.5, 0.12], ["N", 0.5, 0.8333, 0.12], ["N", 0.5, 0.3333, 0.12], ["N", 0.6667, 0.6667, 0.12], ["N", 0.8333, 1.0, 0.12], ["N", 0.6667, 0.1667, 0.12], ["N", 0.8333, 0.5, 0.12], ["N", 0.0, 0.8333, 0.12], ["N", 1.0, 0.3333, 0.12], ["Ga", 0.1667, 0.6667, 0.1603], ["Ga", 0.3333, 1.0, 0.1603], ["Ga", 0.1667, 0.1667, 0.1603], ["Ga", 0.3333, 0.5, 0.1603], ["Ga", 0.5, 0.8333, 0.1603], ["Ga", 0.5, 0.3333, 0.1603], ["Ga", 0.6667, 0.6667, 0.1603], ["Ga", 0.8333, 1.0, 0.1603], ["Ga", 0.6667, 0.1667, 0.1603], ["Ga", 0.8333, 0.5, 0.1603], ["Ga", 0.0, 0.8333, 0.1603], ["Ga", 1.0, 0.3333, 0.1603], ["N", 0.0, 0.5, 0.1734], ["N", 0.1667, 0.8333, 0.1734], ["N", 0.0, 0.0, 0.1734], ["N", 0.1667, 0.3333, 0.1734], ["N", 0.3333, 0.6667, 0.1734], ["N", 0.3333, 0.1667, 0.1734], ["N", 0.5, 0.5, 0.1734], ["N", 0.6667, 0.8333, 0.1734], ["N", 0.5, 0.0, 0.1734], ["N", 0.6667, 0.3333, 0.1734], ["N", 0.8333, 0.6667, 0.1734], ["N", 0.8333, 0.1667, 0.1734], ["Ga", 0.0, 0.5, 0.2137], ["Ga", 0.1667, 0.8333, 0.2137], ["Ga", 0.0, 0.0, 0.2137], ["Ga", 0.1667, 0.3333, 0.2137], ["Ga", 0.3333, 0.6667, 0.2137], ["Ga", 0.3333, 0.1667, 0.2137], ["Ga", 0.5, 0.5, 0.2137], ["Ga", 0.6667, 0.8333, 0.2137], ["Ga", 0.5, 0.0, 0.2137], ["Ga", 0.6667, 0.3333, 0.2137], ["Ga", 0.8333, 0.6667, 0.2137], ["Ga", 0.8333, 0.1667, 0.2137], ["N", 0.1667, 0.6667, 0.2269], ["N", 0.3333, 1.0, 0.2269], ["N", 0.1667, 0.1667, 0.2269], ["N", 0.3333, 0.5, 0.2269], ["N", 0.5, 0.8333, 0.2269], ["N", 0.5, 0.3333, 0.2269], ["N", 0.6667, 0.6667, 0.2269], ["N", 0.8333, 1.0, 0.2269], ["N", 0.6667, 0.1667, 0.2269], ["N", 0.8333, 0.5, 0.2269], ["N", 0.0, 0.8333, 0.2269], ["N", 1.0, 0.3333, 0.2269], ["H", 0.3333, 1.0, 0.2478], ["H", 0.1667, 0.1667, 0.2478], ["H", 0.3333, 0.5, 0.2478], ["H", 0.5, 0.8333, 0.2478], ["H", 0.6667, 0.6667, 0.2478], ["H", 0.6667, 0.1667, 0.2478], ["H", 0.8333, 0.5, 0.2478], ["H", 0.0, 0.8333, 0.2478], ["H", 1.0, 0.3333, 0.2478], ["Al", 0.1836, 0.0019, 0.9496], ["O", 0.9542, 0.1903, 0.7347], ["Al", 0.5309, 0.0587, 0.8926], ["O", 0.1708, 0.2223, 0.9154], ["Al", 0.4729, 0.2097, 0.6933], ["O", 0.365, 0.9053, 0.8923], ["O", 0.6567, 0.1193, 0.8672], ["O", 0.5231, 0.1275, 0.6671], ["O", 0.075, 0.6792, 0.8916], ["O", 0.1544, 0.8316, 0.6135], ["O", 0.9641, 0.6984, 0.767], ["Al", 0.0621, 0.9801, 0.834], ["O", 0.7304, 0.1949, 0.706], ["Al", 0.6622, 0.471, 0.7398], ["O", 0.8173, 0.1914, 0.8227], ["O", 0.8525, 0.6386, 0.6181], ["O", 0.2642, 0.9288, 0.7646], ["Ca", 0.9859, 0.6585, 0.8455], ["Al", 0.191, 0.8626, 0.888], ["Ca", 0.8359, 0.0249, 0.8038], ["O", 0.047, 0.0314, 0.9628], ["Al", 0.9204, 0.7739, 0.7394], ["O", 0.0763, 0.8362, 0.7192], ["O", 0.1476, 0.9342, 0.9164], ["Ca", 0.4311, 0.3083, 0.9297], ["O", 0.2931, 0.7623, 0.7147], ["Al", 0.2878, 0.6275, 0.7383], ["O", 0.6486, 0.8026, 0.9576], ["O", 0.4892, 0.4287, 0.7455], ["O", 0.3305, 0.1515, 0.9627], ["O", 0.8539, 0.1409, 0.9599], ["O", 0.3813, 0.1771, 0.6177], ["O", 0.644, 0.8452, 0.6157], ["O", 0.3588, 0.272, 0.6849], ["O", 0.8763, 0.6535, 0.9636], ["O", 0.5887, 0.3888, 0.6515], ["O", 0.7478, 0.6473, 0.7278], ["O", 0.6252, 0.3625, 0.7091], ["O", 0.9328, 0.197, 0.8759], ["Al", 0.7566, 0.5171, 0.942], ["O", 0.7411, 0.063, 0.6579], ["O", 0.0269, 0.8381, 0.663], ["O", 0.0722, 0.936, 0.8008], ["Ca", 0.3412, 0.1653, 0.7581], ["Al", 0.6137, 0.0209, 0.6834], ["O", 0.1573, 0.1633, 0.84], ["O", 0.9638, 0.3989, 0.7768], ["O", 0.7519, 0.435, 0.7644], ["O", 0.9064, 0.4289, 0.8644], ["Ca", 0.7591, 0.9808, 0.877], ["O", 0.837, 0.1426, 0.6104], ["Ca", 0.0476, 0.0374, 0.8887], ["O", 0.3685, 0.063, 0.7155], ["Al", 0.2022, 0.5486, 0.6298], ["O", 0.1511, 0.6279, 0.7573], ["O", 0.6246, 0.9832, 0.9142], ["O", 0.8505, 0.4499, 0.6663], ["O", 0.6618, 0.3662, 0.9633], ["Al", 0.6798, 0.0171, 0.6245], ["O", 0.1329, 0.7204, 0.8133], ["Ca", 0.3405, 0.8743, 0.6379], ["Ca", 0.562, 0.5289, 0.6861], ["O", 0.2089, 0.4219, 0.7481], ["Ca", 0.1525, 0.349, 0.8719], ["Al", 0.5593, 0.6803, 0.6359], ["Al", 0.5539, 0.6254, 0.941], ["Al", 0.5422, 0.2156, 0.6337], ["O", 0.1993, 0.6158, 0.6638], ["O", 0.563, 0.0015, 0.9635], ["O", 0.4089, 0.5769, 0.658], ["Al", 0.1198, 0.8193, 0.7861], ["Ca", 0.0667, 0.6782, 0.941], ["O", 0.1437, 0.3346, 0.9604], ["Ca", 0.0429, 0.6604, 0.6859], ["Ca", 0.8631, 0.9387, 0.6582], ["O", 0.5207, 0.5398, 0.6136], ["O", 0.0515, 0.1647, 0.6732], ["O", 0.5361, 0.0394, 0.615], ["Ca", 0.1541, 0.0381, 0.6892], ["O", 0.1887, 0.4194, 0.827], ["O", 0.7003, 0.3276, 0.614], ["O", 0.0474, 0.1846, 0.7833], ["Al", 0.0313, 0.1614, 0.9411], ["Al", 0.0005, 0.8098, 0.6277], ["O", 0.3304, 0.3326, 0.7896], ["O", 0.1152, 0.9019, 0.8603], ["Al", 0.9556, 0.5337, 0.7564], ["Al", 0.187, 0.2763, 0.8117], ["Al", 0.0398, 0.3155, 0.7614], ["O", 0.649, 0.5615, 0.9241], ["O", 0.2459, 0.6273, 0.9624], ["Al", 0.7629, 0.4745, 0.6372], ["O", 0.1138, 0.47, 0.9121], ["O", 0.0304, 0.4973, 0.6172], ["Al", 0.8296, 0.2459, 0.8563], ["O", 0.6859, 0.7201, 0.6617], ["O", 0.6686, 0.9478, 0.7119], ["Ca", 0.3562, 0.3509, 0.6391], ["O", 0.1848, 0.3803, 0.6188], ["Ca", 0.7408, 0.2544, 0.7877], ["O", 0.4166, 0.641, 0.7665], ["O", 0.5278, 0.1895, 0.9116], ["Al", 0.3749, 0.4615, 0.7641], ["O", 0.7245, 0.0693, 0.7663], ["O", 0.9599, 0.936, 0.6155], ["O", 0.34, 0.6934, 0.6136], ["Al", 0.2557, 0.8879, 0.7293], ["Al", 0.3661, 0.6831, 0.6815], ["Ca", 0.6216, 0.7667, 0.7369], ["Al", 0.7878, 0.3721, 0.699], ["Al", 0.7661, 0.0998, 0.7313], ["O", 0.3899, 0.5999, 0.7115], ["Al", 0.7334, 0.9767, 0.941], ["O", 0.1946, 0.8632, 0.9655], ["O", 0.9219, 0.4941, 0.7204], ["Ca", 0.1991, 0.32, 0.7043], ["Ca", 0.2165, 0.5914, 0.7992], ["Ca", 0.7, 0.2202, 0.9382], ["Ca", 0.414, 0.8255, 0.9341], ["Al", 0.9825, 0.4936, 0.8966], ["O", 0.8659, 0.4684, 0.9241], ["O", 0.8833, 0.9061, 0.7508], ["O", 0.4747, 0.8575, 0.6706], ["O", 0.1663, 0.1357, 0.7332], ["Al", 0.2327, 0.4926, 0.9387], ["O", 0.8828, 0.0112, 0.9207], ["O", 0.8893, 0.9328, 0.8456], ["O", 0.4664, 0.4899, 0.9648], ["Al", 0.0139, 0.0791, 0.7505], ["O", 0.404, 0.6049, 0.924], ["Ca", 0.956, 0.274, 0.6451]]}, "structure_after_r2scan": {"lattice_angstrom": [[9.567, 5.524, 0.0], [-9.567, 5.524, 0.0], [0.0, 0.0, 48.614]], "sites_fractional": [["Ga", 0.003, 0.5006, 0.5788], ["Ga", 0.1666, 0.8308, 0.5747], ["Ga", 0.9971, 0.9931, 0.5791], ["Ga", 0.1697, 0.3417, 0.5799], ["Ga", 0.3365, 0.6729, 0.5769], ["Ga", 0.3393, 0.1684, 0.5797], ["Ga", 0.5049, 0.5065, 0.5766], ["Ga", 0.6688, 0.8355, 0.5769], ["Ga", 0.5027, 0.0056, 0.5761], ["Ga", 0.6725, 0.3329, 0.5764], ["Ga", 0.8356, 0.6628, 0.578], ["Ga", 0.8384, 0.1672, 0.575], ["N", 0.1668, 0.6644, 0.5629], ["N", 0.3355, 0.0029, 0.564], ["N", 0.1684, 0.1684, 0.5678], ["N", 0.3357, 0.5034, 0.5641], ["N", 0.5036, 0.8383, 0.5638], ["N", 0.5042, 0.3361, 0.5648], ["N", 0.6744, 0.6719, 0.5642], ["N", 0.8361, 0.9979, 0.5635], ["N", 0.6701, 0.1677, 0.5628], ["N", 0.8372, 0.4997, 0.5642], ["N", 0.998, 0.8301, 0.5633], ["N", 0.0041, 0.3353, 0.5641], ["Ga", 0.1662, 0.6655, 0.5236], ["Ga", 0.3338, 0.001, 0.5238], ["Ga", 0.1668, 0.1672, 0.5256], ["Ga", 0.3329, 0.5001, 0.5242], ["Ga", 0.5002, 0.8338, 0.5237], ["Ga", 0.5003, 0.3335, 0.5244], ["Ga", 0.6685, 0.6678, 0.524], ["Ga", 0.8339, 0.9991, 0.5238], ["Ga", 0.6671, 0.1669, 0.5232], ["Ga", 0.8346, 0.5005, 0.524], ["Ga", 0.9988, 0.8328, 0.5238], ["Ga", 0.0015, 0.3345, 0.5241], ["N", 0.0, 0.5, 0.5106], ["N", 0.1667, 0.8333, 0.5106], ["N", 0.0, 0.0, 0.5106], ["N", 0.1667, 0.3333, 0.5106], ["N", 0.3333, 0.6667, 0.5106], ["N", 0.3333, 0.1667, 0.5106], ["N", 0.5, 0.5, 0.5106], ["N", 0.6667, 0.8333, 0.5106], ["N", 0.5, 0.0, 0.5106], ["N", 0.6667, 0.3333, 0.5106], ["N", 0.8333, 0.6667, 0.5106], ["N", 0.8333, 0.1667, 0.5106], ["Ga", 0.0, 0.5, 0.4703], ["Ga", 0.1667, 0.8333, 0.4703], ["Ga", 0.0, 0.0, 0.4703], ["Ga", 0.1667, 0.3333, 0.4703], ["Ga", 0.3333, 0.6667, 0.4703], ["Ga", 0.3333, 0.1667, 0.4703], ["Ga", 0.5, 0.5, 0.4703], ["Ga", 0.6667, 0.8333, 0.4703], ["Ga", 0.5, 0.0, 0.4703], ["Ga", 0.6667, 0.3333, 0.4703], ["Ga", 0.8333, 0.6667, 0.4703], ["Ga", 0.8333, 0.1667, 0.4703], ["N", 0.1667, 0.6667, 0.4571], ["N", 0.3333, 1.0, 0.4571], ["N", 0.1667, 0.1667, 0.4571], ["N", 0.3333, 0.5, 0.4571], ["N", 0.5, 0.8333, 0.4571], ["N", 0.5, 0.3333, 0.4571], ["N", 0.6667, 0.6667, 0.4571], ["N", 0.8333, 1.0, 0.4571], ["N", 0.6667, 0.1667, 0.4571], ["N", 0.8333, 0.5, 0.4571], ["N", 0.0, 0.8333, 0.4571], ["N", 1.0, 0.3333, 0.4571], ["Ga", 0.1667, 0.6667, 0.4169], ["Ga", 0.3333, 1.0, 0.4169], ["Ga", 0.1667, 0.1667, 0.4169], ["Ga", 0.3333, 0.5, 0.4169], ["Ga", 0.5, 0.8333, 0.4169], ["Ga", 0.5, 0.3333, 0.4169], ["Ga", 0.6667, 0.6667, 0.4169], ["Ga", 0.8333, 1.0, 0.4169], ["Ga", 0.6667, 0.1667, 0.4169], ["Ga", 0.8333, 0.5, 0.4169], ["Ga", 0.0, 0.8333, 0.4169], ["Ga", 1.0, 0.3333, 0.4169], ["N", 0.0, 0.5, 0.4037], ["N", 0.1667, 0.8333, 0.4037], ["N", 0.0, 0.0, 0.4037], ["N", 0.1667, 0.3333, 0.4037], ["N", 0.3333, 0.6667, 0.4037], ["N", 0.3333, 0.1667, 0.4037], ["N", 0.5, 0.5, 0.4037], ["N", 0.6667, 0.8333, 0.4037], ["N", 0.5, 0.0, 0.4037], ["N", 0.6667, 0.3333, 0.4037], ["N", 0.8333, 0.6667, 0.4037], ["N", 0.8333, 0.1667, 0.4037], ["Ga", 0.0, 0.5, 0.3635], ["Ga", 0.1667, 0.8333, 0.3635], ["Ga", 0.0, 0.0, 0.3635], ["Ga", 0.1667, 0.3333, 0.3635], ["Ga", 0.3333, 0.6667, 0.3635], ["Ga", 0.3333, 0.1667, 0.3635], ["Ga", 0.5, 0.5, 0.3635], ["Ga", 0.6667, 0.8333, 0.3635], ["Ga", 0.5, 0.0, 0.3635], ["Ga", 0.6667, 0.3333, 0.3635], ["Ga", 0.8333, 0.6667, 0.3635], ["Ga", 0.8333, 0.1667, 0.3635], ["N", 0.1667, 0.6667, 0.3503], ["N", 0.3333, 1.0, 0.3503], ["N", 0.1667, 0.1667, 0.3503], ["N", 0.3333, 0.5, 0.3503], ["N", 0.5, 0.8333, 0.3503], ["N", 0.5, 0.3333, 0.3503], ["N", 0.6667, 0.6667, 0.3503], ["N", 0.8333, 1.0, 0.3503], ["N", 0.6667, 0.1667, 0.3503], ["N", 0.8333, 0.5, 0.3503], ["N", 0.0, 0.8333, 0.3503], ["N", 1.0, 0.3333, 0.3503], ["H", 0.3333, 1.0, 0.3293], ["H", 0.1667, 0.1667, 0.3293], ["H", 0.3333, 0.5, 0.3293], ["H", 0.5, 0.8333, 0.3293], ["H", 0.6667, 0.6667, 0.3293], ["H", 0.6667, 0.1667, 0.3293], ["H", 0.8333, 0.5, 0.3293], ["H", 0.0, 0.8333, 0.3293], ["H", 1.0, 0.3333, 0.3293], ["Ga", 0.9979, 0.4985, 0.0076], ["Ga", 0.1709, 0.8369, 0.0021], ["Ga", 0.9995, 0.0009, 0.9993], ["Ga", 0.1662, 0.3327, 0.9974], ["Ga", 0.3184, 0.6577, 0.9992], ["Ga", 0.3321, 0.1643, 0.9997], ["Ga", 0.4932, 0.4954, 0.0012], ["Ga", 0.6566, 0.8226, 0.9979], ["Ga", 0.5059, 0.9991, 0.9986], ["Ga", 0.6616, 0.3361, 0.9995], ["Ga", 0.8387, 0.6683, 0.9991], ["Ga", 0.8304, 0.1637, 0.9984], ["N", 0.162, 0.6672, 0.0152], ["N", 0.3413, 0.0023, 0.0136], ["N", 0.1649, 0.1681, 0.0128], ["N", 0.3252, 0.4972, 0.0134], ["N", 0.4919, 0.8234, 0.0121], ["N", 0.4955, 0.3305, 0.0138], ["N", 0.6676, 0.664, 0.012], ["N", 0.8264, 0.9934, 0.0113], ["N", 0.6692, 0.1712, 0.0123], ["N", 0.8306, 0.4989, 0.0139], ["N", 0.0008, 0.8362, 0.0132], ["N", 0.9979, 0.3297, 0.0125], ["Ga", 0.1682, 0.6686, 0.0549], ["Ga", 0.3358, 0.0015, 0.0533], ["Ga", 0.1669, 0.1673, 0.0529], ["Ga", 0.3316, 0.4995, 0.0532], ["Ga", 0.4989, 0.832, 0.0526], ["Ga", 0.4989, 0.3324, 0.0535], ["Ga", 0.667, 0.667, 0.0527], ["Ga", 0.8321, 0.9983, 0.0524], ["Ga", 0.6669, 0.1674, 0.0526], ["Ga", 0.8309, 0.4998, 0.0542], ["Ga", 0.9998, 0.834, 0.0533], ["Ga", 0.0001, 0.3305, 0.0536], ["N", 0.0, 0.5, 0.0666], ["N", 0.1667, 0.8333, 0.0666], ["N", 0.0, 0.0, 0.0666], ["N", 0.1667, 0.3333, 0.0666], ["N", 0.3333, 0.6667, 0.0666], ["N", 0.3333, 0.1667, 0.0666], ["N", 0.5, 0.5, 0.0666], ["N", 0.6667, 0.8333, 0.0666], ["N", 0.5, 0.0, 0.0666], ["N", 0.6667, 0.3333, 0.0666], ["N", 0.8333, 0.6667, 0.0666], ["N", 0.8333, 0.1667, 0.0666], ["Ga", 0.0, 0.5, 0.1068], ["Ga", 0.1667, 0.8333, 0.1068], ["Ga", 0.0, 0.0, 0.1068], ["Ga", 0.1667, 0.3333, 0.1068], ["Ga", 0.3333, 0.6667, 0.1068], ["Ga", 0.3333, 0.1667, 0.1068], ["Ga", 0.5, 0.5, 0.1068], ["Ga", 0.6667, 0.8333, 0.1068], ["Ga", 0.5, 0.0, 0.1068], ["Ga", 0.6667, 0.3333, 0.1068], ["Ga", 0.8333, 0.6667, 0.1068], ["Ga", 0.8333, 0.1667, 0.1068], ["N", 0.1667, 0.6667, 0.12], ["N", 0.3333, 1.0, 0.12], ["N", 0.1667, 0.1667, 0.12], ["N", 0.3333, 0.5, 0.12], ["N", 0.5, 0.8333, 0.12], ["N", 0.5, 0.3333, 0.12], ["N", 0.6667, 0.6667, 0.12], ["N", 0.8333, 1.0, 0.12], ["N", 0.6667, 0.1667, 0.12], ["N", 0.8333, 0.5, 0.12], ["N", 0.0, 0.8333, 0.12], ["N", 1.0, 0.3333, 0.12], ["Ga", 0.1667, 0.6667, 0.1603], ["Ga", 0.3333, 1.0, 0.1603], ["Ga", 0.1667, 0.1667, 0.1603], ["Ga", 0.3333, 0.5, 0.1603], ["Ga", 0.5, 0.8333, 0.1603], ["Ga", 0.5, 0.3333, 0.1603], ["Ga", 0.6667, 0.6667, 0.1603], ["Ga", 0.8333, 1.0, 0.1603], ["Ga", 0.6667, 0.1667, 0.1603], ["Ga", 0.8333, 0.5, 0.1603], ["Ga", 0.0, 0.8333, 0.1603], ["Ga", 1.0, 0.3333, 0.1603], ["N", 0.0, 0.5, 0.1734], ["N", 0.1667, 0.8333, 0.1734], ["N", 0.0, 0.0, 0.1734], ["N", 0.1667, 0.3333, 0.1734], ["N", 0.3333, 0.6667, 0.1734], ["N", 0.3333, 0.1667, 0.1734], ["N", 0.5, 0.5, 0.1734], ["N", 0.6667, 0.8333, 0.1734], ["N", 0.5, 0.0, 0.1734], ["N", 0.6667, 0.3333, 0.1734], ["N", 0.8333, 0.6667, 0.1734], ["N", 0.8333, 0.1667, 0.1734], ["Ga", 0.0, 0.5, 0.2137], ["Ga", 0.1667, 0.8333, 0.2137], ["Ga", 0.0, 0.0, 0.2137], ["Ga", 0.1667, 0.3333, 0.2137], ["Ga", 0.3333, 0.6667, 0.2137], ["Ga", 0.3333, 0.1667, 0.2137], ["Ga", 0.5, 0.5, 0.2137], ["Ga", 0.6667, 0.8333, 0.2137], ["Ga", 0.5, 0.0, 0.2137], ["Ga", 0.6667, 0.3333, 0.2137], ["Ga", 0.8333, 0.6667, 0.2137], ["Ga", 0.8333, 0.1667, 0.2137], ["N", 0.1667, 0.6667, 0.2269], ["N", 0.3333, 1.0, 0.2269], ["N", 0.1667, 0.1667, 0.2269], ["N", 0.3333, 0.5, 0.2269], ["N", 0.5, 0.8333, 0.2269], ["N", 0.5, 0.3333, 0.2269], ["N", 0.6667, 0.6667, 0.2269], ["N", 0.8333, 1.0, 0.2269], ["N", 0.6667, 0.1667, 0.2269], ["N", 0.8333, 0.5, 0.2269], ["N", 0.0, 0.8333, 0.2269], ["N", 1.0, 0.3333, 0.2269], ["H", 0.3333, 1.0, 0.2478], ["H", 0.1667, 0.1667, 0.2478], ["H", 0.3333, 0.5, 0.2478], ["H", 0.5, 0.8333, 0.2478], ["H", 0.6667, 0.6667, 0.2478], ["H", 0.6667, 0.1667, 0.2478], ["H", 0.8333, 0.5, 0.2478], ["H", 0.0, 0.8333, 0.2478], ["H", 1.0, 0.3333, 0.2478], ["Al", 0.1711, 0.9893, 0.95], ["O", 0.9299, 0.1926, 0.7349], ["Al", 0.5034, 0.0587, 0.8931], ["O", 0.1215, 0.1944, 0.9117], ["Al", 0.457, 0.2091, 0.695], ["O", 0.3466, 0.8991, 0.8914], ["O", 0.6217, 0.1355, 0.8667], ["O", 0.5041, 0.1262, 0.6679], ["O", 0.055, 0.6682, 0.8877], ["O", 0.1504, 0.8267, 0.6115], ["O", 0.9364, 0.6989, 0.7675], ["Al", 0.044, 0.9928, 0.8385], ["O", 0.7092, 0.1938, 0.7066], ["Al", 0.6392, 0.4715, 0.7409], ["O", 0.8026, 0.1921, 0.8271], ["O", 0.8523, 0.6381, 0.6178], ["O", 0.219, 0.9396, 0.7674], ["Ca", 0.9499, 0.6724, 0.8456], ["Al", 0.1725, 0.8496, 0.887], ["Ca", 0.8247, 0.031, 0.805], ["O", 0.0315, 0.0221, 0.9611], ["Al", 0.8959, 0.7767, 0.7399], ["O", 0.0492, 0.8423, 0.7194], ["O", 0.1283, 0.9061, 0.918], ["Ca", 0.4221, 0.3103, 0.9312], ["O", 0.2578, 0.7691, 0.718], ["Al", 0.2638, 0.6364, 0.7393], ["O", 0.6352, 0.8004, 0.9577], ["O", 0.4667, 0.435, 0.7447], ["O", 0.3147, 0.1436, 0.9623], ["O", 0.8449, 0.1485, 0.9602], ["O", 0.3777, 0.1828, 0.6175], ["O", 0.6418, 0.8452, 0.6161], ["O", 0.3462, 0.2716, 0.6844], ["O", 0.8694, 0.6534, 0.9625], ["O", 0.5875, 0.3945, 0.6515], ["O", 0.7252, 0.6476, 0.7281], ["O", 0.6106, 0.3652, 0.7098], ["O", 0.8994, 0.2817, 0.884], ["Al", 0.7464, 0.5188, 0.9414], ["O", 0.7224, 0.0576, 0.6592], ["O", 0.0611, 0.8434, 0.6618], ["O", 0.0033, 0.9101, 0.807], ["Ca", 0.3225, 0.1778, 0.7586], ["Al", 0.5939, 0.0173, 0.6847], ["O", 0.1505, 0.1732, 0.8376], ["O", 0.9369, 0.3955, 0.7776], ["O", 0.7259, 0.4311, 0.7653], ["O", 0.8499, 0.4535, 0.8602], ["Ca", 0.7597, 0.0359, 0.8784], ["O", 0.8274, 0.1371, 0.6119], ["Ca", 0.9887, 0.9684, 0.897], ["O", 0.3497, 0.0678, 0.718], ["Al", 0.1857, 0.5458, 0.6287], ["O", 0.1264, 0.6254, 0.7599], ["O", 0.6033, 0.9909, 0.9134], ["O", 0.8437, 0.4465, 0.6673], ["O", 0.6565, 0.365, 0.9623], ["Al", 0.6658, 0.0135, 0.6256], ["O", 0.1037, 0.7253, 0.8144], ["Ca", 0.3235, 0.8862, 0.64], ["Ca", 0.5789, 0.5405, 0.6859], ["O", 0.1865, 0.4263, 0.747], ["Ca", 0.1184, 0.3168, 0.8715], ["Al", 0.5759, 0.6817, 0.6357], ["Al", 0.5425, 0.6251, 0.9412], ["Al", 0.5349, 0.2211, 0.6348], ["O", 0.1887, 0.5884, 0.6646], ["O", 0.561, 0.9963, 0.9632], ["O", 0.4331, 0.588, 0.6595], ["Al", 0.0784, 0.8224, 0.7891], ["Ca", 0.0548, 0.665, 0.9377], ["O", 0.1396, 0.3302, 0.959], ["Ca", 0.047, 0.6638, 0.6889], ["Ca", 0.8632, 0.9544, 0.655], ["O", 0.5203, 0.5412, 0.613], ["O", 0.04, 0.1687, 0.6723], ["O", 0.5246, 0.0356, 0.6152], ["Ca", 0.1418, 0.0417, 0.6893], ["O", 0.161, 0.4187, 0.8281], ["O", 0.6941, 0.3257, 0.6146], ["O", 0.0302, 0.1899, 0.7828], ["Al", 0.0072, 0.1552, 0.9408], ["Al", 0.0028, 0.8077, 0.628], ["O", 0.3122, 0.3438, 0.789], ["O", 0.0976, 0.908, 0.8625], ["Al", 0.9332, 0.5348, 0.7582], ["Al", 0.1695, 0.2861, 0.8109], ["Al", 0.0187, 0.3207, 0.7611], ["O", 0.6372, 0.5621, 0.9237], ["O", 0.24, 0.6249, 0.9637], ["Al", 0.7627, 0.4756, 0.6375], ["O", 0.1017, 0.4887, 0.9143], ["O", 0.0149, 0.4922, 0.6166], ["Al", 0.786, 0.2747, 0.8561], ["O", 0.7116, 0.7248, 0.6594], ["O", 0.6413, 0.947, 0.7142], ["Ca", 0.3531, 0.3573, 0.6397], ["O", 0.1821, 0.3849, 0.6181], ["Ca", 0.72, 0.2562, 0.7908], ["O", 0.3929, 0.6468, 0.7672], ["O", 0.5039, 0.1863, 0.9133], ["Al", 0.3521, 0.4693, 0.7634], ["O", 0.7053, 0.0751, 0.7685], ["O", 0.9634, 0.9348, 0.6154], ["O", 0.325, 0.6939, 0.6141], ["Al", 0.2244, 0.8952, 0.7323], ["Al", 0.3631, 0.6748, 0.6794], ["Ca", 0.5939, 0.7652, 0.7389], ["Al", 0.774, 0.3733, 0.7004], ["Al", 0.7415, 0.1007, 0.7331], ["O", 0.3703, 0.6116, 0.7125], ["Al", 0.7014, 0.9798, 0.943], ["O", 0.1886, 0.8528, 0.965], ["O", 0.9062, 0.4951, 0.7218], ["Ca", 0.1888, 0.3277, 0.7036], ["Ca", 0.1921, 0.5992, 0.802], ["Ca", 0.7041, 0.2355, 0.9332], ["Ca", 0.3952, 0.8217, 0.9336], ["Al", 0.9542, 0.4734, 0.8926], ["O", 0.8467, 0.4691, 0.9213], ["O", 0.8633, 0.9113, 0.7511], ["O", 0.4538, 0.8541, 0.6716], ["O", 0.1476, 0.1434, 0.7326], ["Al", 0.2198, 0.4947, 0.9388], ["O", 0.8476, 0.0129, 0.9214], ["O", 0.8876, 0.9703, 0.8542], ["O", 0.4624, 0.4887, 0.965], ["Al", 0.994, 0.0846, 0.7497], ["O", 0.3916, 0.6011, 0.9242], ["Ca", 0.9395, 0.28, 0.6471]]}, "definitions": "The barrier for holes is the channel's valence edge less the insulator's, and that for electrons is the insulator's conduction edge less the channel's. By our own rule, the glass's valence edge passes over one filled level for every 20 anions, which in oxides usually puts it 0.2 to 0.7 eV under the highest, and with nitrogen can put it further. Its conduction edge passes over up to as many empty levels that are spread over fewer than ten atoms.", "run_times": ["r²SCAN and HSE06 on the channel's crystal (4 atoms): 11 s on 16 vCPUs (Intel Xeon).", "melt, quench and vibrations of the glass with PET-MAD, 6 runs (115 atoms): 2,714 to 8,484 s each on 4 vCPUs (AMD EPYC).", "r²SCAN relaxation of the glass in the DFT code, 6 runs (115 atoms): 103 to 380 s each on 16 vCPUs (AMD EPYC, Intel Xeon).", "levels of the glass in the DFT code, once with HSE06 and twice with dielectric-dependent PBE0, 6 runs (115 atoms): 197 to 491 s each on 16 vCPUs (AMD EPYC, Intel Xeon).", "melt and quench of the insulator on the channel with PET-MAD, 10 runs (299 atoms): 815 to 3,025 s each on 16 vCPUs (AMD EPYC, Intel Xeon).", "r²SCAN relaxation of the stack in the DFT code, 10 runs (389 atoms): 316 to 1,166 s each on 16 vCPUs (AMD EPYC, Intel Xeon)."]}